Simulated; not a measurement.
{"formula": "La6Au2NS", "space_group": "P2_1/c", "property": "plasma frequency and Fermi velocity", "method": {"name": "r²SCAN+rVV10", "program": "The DFT code and BoltzTraP2 26.3.1", "known_error": "In our tests on 28 metals, its plasma frequencies missed the measured ones by 13% in the median and were mostly too high, most of all in the magnets Fe and FeSn, at 1.7 and 2.6 times the measured."}, "notes": ["BoltzTraP2 interpolated the bands from 767 irreducible k-points. The sums over the Fermi surface are at 300 K, without spin–orbit coupling. The plasma frequency is Drude's, unscreened. All electrons are taken to have one mean free path λ, which isn't calculated. Correlations that make electrons heavier are left out.", "These are the figures of the magnetic order that is given, and can change much with that order."], "caution": "The crystal's structure or ground state is in some doubt; see the notes after the results.", "structure": {"cell": {"a": 6.95, "b": 7.584, "c": 12.473, "beta": 122.55}, "sites": [["La", "4e", 0.1082, 0.2102, 0.4396], ["La", "4e", 0.2438, 0.6737, 0.4409], ["La", "4e", 0.3633, 0.0307, 0.2362], ["Au", "4e", 0.1888, 0.094, 0.7396], ["N", "2a", 0, 0, 0], ["S", "2d", 0.5, 0, 0.5]], "relaxed_in": "r²SCAN+rVV10", "starting_structure": "a calculated one from the Alexandria database"}, "values": {"plasma_frequency_eV": 1.77, "rms_fermi_velocity_1e5_m_per_s": 2.05, "resistivity_times_mean_free_path_1e-16_ohm_m2": 34.8, "lowest_plasma_frequency_eV": 1.59, "highest_plasma_frequency_eV": 1.88, "resistivity_times_mean_free_path_along_best_axis_1e-16_ohm_m2": 31.0, "resistivity_times_mean_free_path_along_worst_axis_1e-16_ohm_m2": 42.0, "spin_polarisation_of_current_percent": 4}, "ground_state": {"method": "r²SCAN+rVV10", "program": "dft", "energy_above_hull_meV_per_atom": 36, "magnetic_order": "ferromagnetic", "kind_of_order_is_decided_in_this_method": false}, "notes_on_the_results": {"notes": ["The plasma frequency is 1.88 eV at 6° from c, 1.81 along b and 1.59 at 6° from the normal to the bc plane, with a root mean square of 1.77.", "The resistivity times λ is 31.0 × 10⁻¹⁶ Ω m² at 9° from c, 33.1 along b and 42.0 at 9° from the normal to the bc plane, with a harmonic mean of 34.8.", "The mean plasma frequency is 1.27 eV for the majority spin and 1.22 eV for the minority spin, which add in squares. In these sums the two spins have 0.43 and 0.35 states per eV and atom, with root-mean-square velocities of 1.99 and 2.12 × 10⁵ m/s. With one relaxation time, the current's spin polarisation is 4%, in favour of the majority spin.", "The remaining notes are on the crystal's structure and ground state.", "The magnetic order is undecided, since the lowest states are too close to rank with confidence. DFT often gives a metal weak moments that the real one lacks, so this one's may not be real."]}, "run_times": {"this_property": ["r²SCAN+rVV10 single point with band energies, 8 runs (20 atoms, 168 k-points, spin-polarised): from 2.6 min (bands at 123 k-points) to 7.1 min (bands at 320 k-points) on 16 vCPUs, summing to 30 min.", "BoltzTraP2, band interpolation and Boltzmann transport, 4 runs (20 atoms): from 3 s (21 bands, 45 irreducible k-points) to 6 s (23 bands, 767 irreducible k-points) on 4 vCPUs (Intel Xeon), summing to 15 s.", "Together these used 8.1 vCPU-hours."]}}